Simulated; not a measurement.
{"formula": "Zr12RhIn3", "space_group": "P4/mmm", "property": "optical response and colour of a metal", "method": {"name": "r²SCAN", "program": "dft", "known_error": "In our tests on 21 metals, its reflectance near 633 nm missed the measured one by 4 percentage points in the median, but by 19 to 28 in copper, TiN and AuAl₂, and in an earlier test by 38 in VN."}, "notes": ["The spectrum is that of independent particles, without local fields or spin–orbit coupling. The free electrons' damping isn't calculated, but taken as 0.1 eV. The transitions between bands are smeared by 0.1 eV, and their lifetimes, which would smooth peaks and dips, are left out.", "A reflectance is a flat surface's at normal incidence, and the colour is that of its mirror reflection in daylight. They and ε are means over polarisations. The film is free-standing and has that mean ε, and the sunlight is AM1.5G. The sphere is far smaller than the wavelength, and a value for a range is a mean over photon energy.", "The lowest plasmon is taken as the first energy at which ε₁ rises through zero with an ε₂ under 2, or under 5 if that zero is sharp. The strongest peak of energy loss can lie far higher. Over 8 eV ε₁ often grazes zero, so the plasmon can be many eV wide, and another zero could have counted. Its energy hasn't been tested against measurement."], "structure": {"cell": {"a": 4.497, "c": 17.205}, "sites": [["Zr", "1a", 0, 0, 0], ["Zr", "1b", 0, 0, 0.5], ["Zr", "2g", 0, 0, 0.2405], ["Zr", "4i", 0, 0.5, 0.1115], ["Zr", "4i", 0, 0.5, 0.3719], ["Rh", "1c", 0.5, 0.5, 0], ["In", "1d", 0.5, 0.5, 0.5], ["In", "2h", 0.5, 0.5, 0.242]], "relaxed_in": "r²SCAN", "starting_structure": "a calculated one from the Alexandria database"}, "values": {"unscreened_plasma_energy_of_free_electrons_eV": 2.54, "least_unscreened_plasma_energy_over_polarisations_eV": 2.02, "polarisation_of_plasmon_and_onset": "across c", "lowest_plasmon_eV": 15.13, "interband_onset_eV": null, "reflectance_percent": {"450 nm": 53, "550 nm": 59, "633 nm": 61, "650 nm": 61}, "permittivity_at_633_nm": {"ε1": -5.4, "ε2": 23}, "interband_ε2": {"0.5 eV": 103, "0.75 eV": 69, "1 eV": 52, "1.25 eV": 37, "1.5 eV": 31, "2 eV": 23, "3 eV": 13, "5 eV": 7.5}, "plasmonic_quality_−ε1/ε2_at_633_nm": 0.23, "colour_CIELAB": {"L*": 81, "a*": 0, "b*": 5, "C*": 5}, "sunlight_absorbed_by_an_opaque_piece_percent": 36, "daylight_through_a_10_nm_film_percent": 22, "width_of_hyperbolic_range_eV": 0.0, "absorption_of_a_small_sphere_in_water_um2_per_um3": {"400 to 700 nm": 16, "700 to 1350 nm": 4.2}, "mean_interband_ε2_from_800_to_2500_nm": 54}, "ground_state": {"method": "r²SCAN", "program": "dft", "energy_above_hull_meV_per_atom": 73, "magnetic_order": "none"}, "notes_on_the_results": {"notes": ["The free electrons' plasma energy is 2.54 eV (2.8 across c and 2.0 along c). The plasmon is given for light polarised across c, where the crystal conducts best. With the transitions between bands, the lowest plasmon lies at 15.13 eV, where that polarisation's ε₁ rises through zero and ε₂, with the free electrons' part, is 0.77.", "Up to 8 eV, the mean ε₂ of the transitions between bands has a local peak of 8.1 at 6.8 eV. For light polarised across c, the ε₂ of the transitions between bands is already over 1 at 0.3 eV, the lowest energy that is looked at, so no onset is given. A clear window, in which it stays under 1 just above the plasmon, is looked for only where the plasmon lies under 5 eV.", "The absorption of a small sphere of it in water has no strong, clear peak between 0.5 and 5 eV, but rises to 70 μm² per μm³ by 5 eV. The sphere's plasmon needs ε₁ near −3.5 and a small ε₂.", "From 3.41 eV to 3.60 eV, ε₁ is negative for one polarisation and positive for another. But to count as hyperbolic it has to be larger in size than ε₂ in both, and no such range is 0.05 eV wide. Within that stretch it comes nearest at 3.48 eV, where ε is −0.98 + 12i across c and 0.93 + 12i along c."]}, "run_times": {"this_property": ["r²SCAN single point with independent-particle optics (16 atoms, 196 k-points, 98-point k-mesh for the optics, 265 bands, k·p interpolation between the k-points): 7.2 min on 4 vCPUs (Intel Xeon)."]}}